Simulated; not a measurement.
{"formula": "SrAg3Rh4O12", "space_group": "Im-3", "property": "Bader charges", "method": {"name": "r²SCAN, with Bader's analysis of the density", "program": "our DFT code", "known_error": "In our tests on over 100 crystals, our DFT code's and VASP's mean charges of an element differed by 0.01 e in the median, and by about 0.3 e at most, in perchlorates, where our DFT code's match a calculation with all the electrons."}, "notes": ["A Bader charge is not an oxidation state: in a salt it's usually smaller, and in an alloy it also counts how the atoms share the space.", "Our own script averages the atoms' charges, and gives any maximum of the density on a bond between two like atoms of a non-metal or metalloid to those atoms.", "Electrons between the atoms, as in an electride, count as an atom's unless the density has a maximum there.", "The remaining notes are on the crystal's structure and ground state.", "Without a U, r²SCAN can turn an insulating oxide or halide with moments into a metal.", "r²SCAN can give a metal moments that are too large, or that the real one lacks, and can choose the wrong order."], "caution": "The crystal's structure or ground state is in some doubt; see the notes after the results.", "structure": {"cell": {"a": 7.604}, "sites": [["Ag", "6b", 0, 0.5, 0.5], ["Sr", "2a", 0, 0, 0], ["Rh", "8c", 0.25, 0.25, 0.25], ["O", "24g", 0, 0.1779, 0.3001]], "relaxed_in": "r²SCAN", "starting_structure": "a calculated one from the Open Quantum Materials Database"}, "values": {"mean_charges_e": {"Ag": 1.18, "Sr": 1.64, "Rh": 1.54, "O": -0.95}, "mean_basin_volumes_Å3": {"Ag": 13.4, "Sr": 14.0, "Rh": 11.0, "O": 10.1}}, "ground_state": {"method": "r²SCAN", "program": "our DFT code", "energy_above_hull_meV_per_atom": 19, "magnetic_order": "ferromagnetic", "kind_of_order_is_decided_in_this_method": false}, "notes_on_the_results": {"notes": ["The remaining notes are on the crystal's structure and ground state.", "The magnetic order is undecided, since the lowest states are too close to rank with confidence."]}, "run_times": {"this_property": ["Our DFT code, r²SCAN single point with Bader charges (20 atoms, 8×8×8 k-mesh, spin-polarised): 34 s on 16 vCPUs (Intel Xeon)."]}}